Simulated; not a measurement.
{"formula": "SrLa2PtO6", "space_group": "P2_1/c", "property": "band gap", "method": {"name": "HSE06, without phonons or spin–orbit coupling, but for the values that name the coupling", "program": "dft", "known_error": "We have no test on such crystals, and in our tests on nine compounds of Pd, Pt or Ir without moments, none an oxide, fluoride or chloride, HSE06 missed the measured gap by 0.3 eV on average, either way."}, "notes": ["If this gap lies between the filled and the empty d levels of Pt, excitations within that shell can absorb light far below it.", "The change that spin–orbit coupling makes to the gap is from HSE06 made self-consistent with it.", "Coordinates of k are in the reciprocal axes of the conventional cell."], "values": {"band_gap_eV": 3.91, "gap_type": "indirect, but nearly direct", "valence_top_at": "zone-boundary point k = (0.5, 0, 0)", "conduction_bottom_at": "zone-boundary point k = (0.5, 0.5, −0.5)", "least_direct_gap_eV": 3.94, "least_direct_gap_at": "zone-boundary point k = (0.5, 0.5, −0.5)", "band_gap_with_spin_orbit_eV": 3.78, "gap_type_with_spin_orbit": "indirect", "least_direct_gap_with_spin_orbit_eV": 3.84}, "structure": {"cell": {"a": 5.748, "b": 6.116, "c": 10.08, "beta": 124.3}, "sites": [["Sr", "2a", 0, 0, 0], ["La", "4e", 0.2651, 0.0581, 0.745], ["Pt", "2d", 0.5, 0, 0.5], ["O", "4e", 0.1504, 0.0633, 0.2769], ["O", "4e", 0.2634, 0.6744, 0.0533], ["O", "4e", 0.411, 0.2219, 0.0761]], "relaxed_in": "r²SCAN", "starting_structure": "a guess, made by putting other elements into a known structure and scaling its cell"}, "ground_state": {"method": "r²SCAN", "program": "dft", "energy_above_hull_meV_per_atom": 38, "band_gap_eV": 2.6, "band_gap_with_spin_orbit_eV": 2.45, "magnetic_order": "none"}, "run_times": {"this_property": ["HSE06 single point with band energies, 2 runs (20 atoms): 42 s (36 k-points, bands at 7 k-points) and 43 s (18 k-points, bands at 2 k-points) on 16 vCPUs.", "HSE06+SOC single point with band energies (20 atoms, 18 k-points, bands at 2 k-points): 90 s on 32 vCPUs (AMD EPYC).", "Together these used 71 vCPU-minutes."]}}